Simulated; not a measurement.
{"material": "amorphous SiO₂/largely crystalline HfO₂ with an oxide layer of 50% Al and 50% Mg", "family": "dipole layers between amorphous silica and largely crystalline hafnia", "design": {"dopant": "Al", "codopant": "Mg", "share": 50}, "added_cations_1e14_per_cm2": {"Al": 3.63, "Mg": 3.63}, "method": "Learned potentials made this structure. NEP89 quenched the two films, and PET-MAD relaxed them, and then, with every mass set to 25 u, melted the middle of the stack at 5000 K, held it at 3200 K for 4.5 ps, cooled it to 1400 K in 9 ps and then to 100 K, and relaxed it. r²SCAN at 500 eV (PAW, Γ point, dipole correction) then relaxed it for up to 12 steps, towards 0.12 eV/Å. Atoms tagged 0 stayed where the potentials put them, and those tagged 2 moved as one body. The undoped stacks' and crystalline oxides' values were calculated beforehand in the DFT code, with the same PAW files. A threshold shift is the vacuum step of a blank, which is the same stack with a layer of HfO₂, less this stack's.", "check_against_measurements": "This method missed its check: for six elements, differences between mean shifts were 0.32 V off, where 0.25 was allowed and predicting no change gives 0.44. That supports a large change's direction, and not its size. The other quantities are unchecked. Measured with Al alone, in other stacks: +40 mV for each 10¹⁴/cm² (Suarez-Segovia et al., IEEE Electron Device Letters), and +0.12 V for 0.56 nm of its oxide (Zheng et al., IEEE Transactions on Electron Devices, 2022).", "limits": "There is no silicon channel, gate metal or fixed charge, and the layer was put at the interface by hand. The potentials have no explicit long-range electrostatics. PET-MAD's energies favour large dipoles more than r²SCAN's do, so it probably exaggerates differences between layers. The slab's free faces can set its gap. The melt's height is fixed by an assumed volume for each oxide, which the added thickness mostly repeats.", "note": "This is one small glass. Its step scatters from glass to glass by 0.6 to 1.2 V, depending on the layer, so only the mean of many is a prediction. A state's shares are as the DFT code divides it among the atoms, and another division would give other shares.", "zero_of_the_shifts": "The blank only adds HfO₂ to HfO₂, which should shift nothing, yet its vacuum step lies 0.26 ± 0.05 V from that of the stack with no layer, for an unknown cause. So the zero of these shifts is unsure by about that much, and those from the blank were mostly more negative than the measured ones.", "threshold_shift_of_all_cells_V": {"mean": -0.264, "standard_error": 0.083, "cells": 128, "mean_from_the_stack_with_no_layer": 0.0}, "r2SCAN": {"vacuum_step_hafnia_less_silica_eV": -0.754, "slab_gap_eV": 4.182, "highest_filled_state_shares": {"O": 0.95, "Si": 0.0, "Hf": 0.02, "Mg": 0.01, "Al": 0.02}, "lowest_empty_state_shares": {"O": 0.49, "Si": 0.06, "Hf": 0.38, "Mg": 0.06, "Al": 0.01}, "threshold_shift_V": -0.948, "largest_force_left_eV_per_angstrom": 0.113, "dopants": {"Al": {"effective_coordination_number": 4.62, "oxygen_bond_angstrom": 1.809, "share_of_its_oxygens_on_Si": 0.37, "share_of_its_oxygens_on_Hf": 0.84}, "Mg": {"effective_coordination_number": 3.79, "oxygen_bond_angstrom": 2.01, "share_of_its_oxygens_on_Si": 0.79, "share_of_its_oxygens_on_Hf": 0.57}}, "Si_O_Si_bridges": 39, "oxygens_on_one_Si": 18, "O_O_bonds": 0}, "structure_from_the_learned_potentials": {"cell_angstrom": [10.5, 10.5, 28.0], "elements": "O O O O O Si Si Si Si O Si Si O O O O O O O O Si Si O O Si Si O O O O Si O O Si Si O O Si O O Si Si Si Si O Si O O O O O O Si Si O O O Si O O O O O Si O O O O O Si O O Hf O Hf Hf Hf Hf O O O O O O O O O O O Hf O O O O O O O O O O O O O O Hf Hf Hf O O O O O Hf Hf Hf O O O O O Hf Hf Hf Hf Hf Hf O Hf O Hf Hf O O O O O Hf Hf O O Hf O O O O Mg Al O O Al Al O Mg O O O Al O O O Mg Mg", "tags": "011010011110010011100101011000111100001111111011100001110000000000111001221111211121211221222121121212211212212121211212122122221122111121222112111111111111111111", "positions_angstrom": [[1.5, 6.109, 8.508], [8.554, 1.398, 12.163], [0.397, 7.532, 14.368], [9.453, 1.032, 5.181], [10.033, 9.408, 12.417], [4.208, 8.184, 6.186], [9.647, 2.476, 5.976], [8.518, 8.742, 12.567], [10.414, 8.25, 15.677], [4.476, 10.038, 11.101], [7.05, 4.475, 9.45], [3.072, 6.487, 8.375], [7.533, 4.379, 7.878], [0.159, 7.997, 9.91], [8.498, 3.562, 5.563], [2.8, 2.696, 7.5], [2.059, 1.451, 9.71], [0.331, 3.313, 10.103], [3.313, 8.57, 13.201], [9.347, 2.106, 7.539], [7.524, 4.675, 6.291], [9.586, 4.26, 10.346], [7.769, 8.031, 7.62], [2.962, 3.892, 10.034], [6.704, 9.218, 7.65], [0.093, 6.81, 8.87], [8.286, 7.167, 12.498], [3.265, 4.152, 5.416], [8.193, 6.123, 5.907], [9.105, 8.671, 5.38], [1.829, 2.872, 10.536], [6.151, 2.705, 14.471], [9.185, 0.452, 9.735], [6.973, 1.719, 15.478], [9.963, 10.041, 5.693], [0.976, 9.902, 5.173], [5.645, 8.907, 6.465], [2.952, 1.328, 8.365], [6.545, 0.995, 10.295], [1.851, 2.678, 12.07], [7.885, 5.682, 11.994], [3.34, 9.945, 12.283], [7.96, 0.534, 10.921], [4.193, 4.865, 10.46], [0.823, 1.583, 14.145], [2.338, 2.895, 5.944], [7.705, 9.491, 11.38], [3.772, 6.349, 9.869], [7.258, 5.776, 10.473], [3.351, 7.867, 7.54], [0.69, 3.065, 5.812], [9.98, 10.101, 7.315], [4.397, 5.188, 6.054], [5.302, 0.004, 9.815], [5.916, 9.205, 9.067], [7.003, 4.798, 13.021], [5.934, 4.643, 5.851], [2.359, 10.478, 5.788], [3.961, 5.355, 7.623], [3.424, 9.337, 5.366], [2.252, 0.192, 7.421], [2.692, 1.472, 5.194], [4.458, 0.77, 8.629], [8.807, 7.499, 6.513], [10.143, 7.243, 7.376], [4.354, 6.725, 5.44], [9.692, 5.551, 9.389], [8.18, 3.435, 10.058], [5.486, 4.168, 9.676], [9.003, 0.622, 8.097], [7.481, 0.161, 7.667], [1.892, 9.768, 11.589], [4.016, 5.024, 22.398], [5.166, 3.273, 22.823], [8.165, 8.41, 18.71], [5.366, 10.145, 17.53], [0.369, 0.131, 17.397], [9.778, 0.564, 13.871], [10.416, 3.282, 22.827], [8.891, 8.196, 16.297], [4.482, 5.949, 15.121], [1.617, 3.209, 19.228], [2.724, 3.28, 22.773], [3.333, 3.325, 14.34], [5.486, 5.024, 21.009], [6.654, 8.508, 17.337], [9.274, 10.194, 18.564], [5.485, 8.526, 21.006], [10.412, 10.281, 22.822], [5.649, 6.484, 16.815], [7.97, 10.28, 22.772], [8.012, 8.53, 20.815], [5.487, 1.527, 21.004], [1.727, 1.647, 17.215], [2.721, 10.277, 22.769], [3.886, 8.888, 16.753], [9.702, 1.733, 17.171], [2.765, 1.532, 20.814], [9.895, 5.082, 17.265], [2.763, 8.531, 20.81], [8.44, 1.795, 14.735], [5.163, 10.276, 22.819], [5.16, 6.774, 22.821], [7.254, 5.424, 16.956], [4.846, 4.397, 13.943], [1.351, 10.282, 21.296], [3.06, 1.516, 18.759], [8.014, 5.028, 20.817], [10.412, 6.778, 22.823], [9.495, 6.914, 18.802], [7.969, 6.783, 22.772], [1.8, 5.022, 17.373], [6.604, 3.276, 21.297], [8.22, 1.664, 18.674], [1.354, 3.283, 21.298], [1.548, 10.176, 19.0], [6.944, 6.755, 19.211], [8.016, 1.532, 20.816], [6.787, 10.492, 19.049], [7.973, 3.28, 22.774], [3.268, 5.01, 18.711], [4.013, 8.525, 22.395], [9.264, 8.529, 22.4], [8.272, 5.157, 18.631], [6.6, 6.776, 21.298], [9.267, 5.028, 22.401], [2.72, 6.781, 22.765], [4.019, 1.526, 22.398], [1.691, 6.802, 19.186], [0.424, 3.376, 17.652], [6.602, 10.277, 21.297], [0.235, 8.531, 21.01], [4.132, 3.18, 19.178], [6.833, 3.295, 19.167], [0.884, 7.998, 17.022], [4.036, 10.117, 19.036], [9.268, 1.531, 22.401], [2.897, 8.449, 18.57], [0.237, 1.535, 21.01], [2.765, 5.026, 20.812], [1.349, 6.78, 21.294], [9.377, 3.338, 19.014], [4.652, 1.544, 17.396], [0.235, 5.03, 21.008], [8.175, 9.402, 14.015], [0.39, 9.784, 10.447], [5.505, 3.089, 17.944], [4.829, 4.617, 17.361], [4.18, 6.854, 18.404], [7.351, 8.855, 15.539], [2.431, 2.069, 13.569], [0.092, 9.914, 15.483], [1.305, 8.316, 12.856], [6.108, 7.754, 15.095], [9.296, 4.781, 11.886], [3.48, 0.708, 13.251], [0.515, 6.385, 17.872], [4.412, 4.885, 12.053], [6.605, 0.122, 15.764], [7.034, 2.319, 16.998], [4.225, 7.931, 14.735], [7.779, 2.999, 13.174]]}, "structure_after_r2SCAN": {"cell_angstrom": [10.5, 10.5, 28.0], "elements": "O O O O O Si Si Si Si O Si Si O O O O O O O O Si Si O O Si Si O O O O Si O O Si Si O O Si O O Si Si Si Si O Si O O O O O O Si Si O O O Si O O O O O Si O O O O O Si O O Hf O Hf Hf Hf Hf O O O O O O O O O O O Hf O O O O O O O O O O O O O O Hf Hf Hf O O O O O Hf Hf Hf O O O O O Hf Hf Hf Hf Hf Hf O Hf O Hf Hf O O O O O Hf Hf O O Hf O O O O Mg Al O O Al Al O Mg O O O Al O O O Mg Mg", "tags": "011010011110010011100101011000111100001111111011100001110000000000111001221111211121211221222121121212211212212121211212122122221122111121222112111111111111111111", "positions_angstrom": [[1.5, 6.109, 8.508], [8.609, 1.454, 12.07], [0.393, 7.497, 14.143], [9.453, 1.032, 5.181], [10.088, 9.458, 12.25], [4.208, 8.184, 6.186], [9.647, 2.476, 5.976], [8.589, 8.78, 12.453], [10.52, 8.253, 15.466], [4.55, 10.1, 11.132], [7.041, 4.472, 9.44], [3.072, 6.487, 8.375], [7.533, 4.379, 7.878], [0.176, 7.97, 9.925], [8.498, 3.562, 5.563], [2.8, 2.696, 7.5], [2.039, 1.462, 9.685], [0.329, 3.266, 10.268], [3.348, 8.48, 13.074], [9.347, 2.106, 7.539], [7.524, 4.675, 6.291], [9.584, 4.236, 10.364], [7.769, 8.031, 7.62], [2.927, 3.938, 9.951], [6.704, 9.218, 7.65], [0.093, 6.794, 8.869], [8.338, 7.208, 12.39], [3.265, 4.152, 5.416], [8.193, 6.123, 5.907], [9.105, 8.671, 5.38], [1.88, 2.871, 10.544], [6.239, 2.706, 14.319], [9.214, 0.457, 9.709], [7.078, 1.726, 15.305], [9.963, 10.041, 5.693], [0.976, 9.902, 5.173], [5.645, 8.907, 6.465], [2.952, 1.328, 8.365], [6.574, 1.033, 10.231], [2.151, 2.653, 12.047], [7.872, 5.731, 11.952], [3.375, 9.913, 12.265], [7.981, 0.572, 10.874], [4.174, 4.866, 10.435], [0.86, 1.693, 14.056], [2.338, 2.895, 5.944], [7.71, 9.533, 11.32], [3.778, 6.367, 9.861], [7.275, 5.792, 10.421], [3.351, 7.867, 7.54], [0.69, 3.065, 5.812], [9.98, 10.101, 7.315], [4.397, 5.188, 6.054], [5.327, 0.025, 9.809], [5.916, 9.209, 9.065], [6.98, 4.872, 12.976], [5.934, 4.643, 5.851], [2.359, 10.478, 5.788], [3.961, 5.355, 7.623], [3.424, 9.337, 5.366], [2.252, 0.192, 7.421], [2.692, 1.472, 5.194], [4.458, 0.77, 8.629], [8.807, 7.499, 6.513], [10.143, 7.243, 7.376], [4.354, 6.725, 5.44], [9.732, 5.508, 9.391], [8.174, 3.432, 10.045], [5.48, 4.171, 9.669], [9.003, 0.622, 8.097], [7.481, 0.161, 7.667], [1.969, 9.767, 11.482], [4.216, 5.036, 22.168], [5.366, 3.285, 22.593], [8.366, 8.416, 18.477], [5.522, 10.164, 17.354], [0.553, 0.127, 17.163], [9.875, 0.609, 13.719], [10.616, 3.295, 22.597], [9.02, 8.249, 16.147], [4.567, 5.982, 15.017], [1.811, 3.22, 18.982], [2.924, 3.293, 22.544], [3.437, 3.283, 14.396], [5.687, 5.037, 20.779], [6.795, 8.526, 17.157], [9.469, 10.197, 18.35], [5.686, 8.538, 20.776], [10.613, 10.294, 22.592], [5.837, 6.508, 16.656], [8.171, 10.292, 22.542], [8.213, 8.542, 20.585], [5.687, 1.54, 20.774], [1.906, 1.636, 16.978], [2.922, 10.29, 22.539], [4.028, 8.912, 16.563], [9.879, 1.719, 16.949], [2.966, 1.545, 20.584], [10.075, 5.089, 17.028], [2.964, 8.544, 20.58], [8.546, 1.826, 14.592], [5.363, 10.289, 22.589], [5.361, 6.787, 22.591], [7.448, 5.444, 16.708], [4.894, 4.399, 13.901], [1.552, 10.295, 21.066], [3.234, 1.535, 18.532], [8.215, 5.041, 20.587], [10.612, 6.791, 22.593], [9.685, 6.917, 18.574], [8.17, 6.795, 22.542], [1.98, 5.041, 17.151], [6.805, 3.289, 21.067], [8.415, 1.663, 18.454], [1.555, 3.295, 21.068], [1.728, 10.186, 18.771], [7.13, 6.756, 18.965], [8.216, 1.544, 20.586], [6.977, 10.51, 18.831], [8.173, 3.292, 22.544], [3.447, 5.015, 18.488], [4.214, 8.538, 22.165], [9.464, 8.542, 22.17], [8.455, 5.159, 18.388], [6.801, 6.789, 21.068], [9.468, 5.041, 22.171], [2.92, 6.794, 22.535], [4.219, 1.538, 22.168], [1.862, 6.821, 18.952], [0.604, 3.38, 17.408], [6.803, 10.29, 21.067], [0.436, 8.544, 20.78], [4.32, 3.191, 18.977], [7.028, 3.319, 18.951], [1.036, 7.989, 16.761], [4.213, 10.137, 18.853], [9.468, 1.544, 22.171], [3.071, 8.459, 18.37], [0.438, 1.548, 20.78], [2.965, 5.039, 20.582], [1.55, 6.793, 21.064], [9.574, 3.344, 18.774], [4.824, 1.562, 17.193], [0.436, 5.043, 20.778], [8.292, 9.44, 13.9], [0.452, 9.801, 10.354], [5.687, 3.096, 17.757], [5.025, 4.621, 17.161], [4.359, 6.866, 18.223], [7.461, 8.872, 15.388], [2.537, 2.042, 13.602], [0.234, 9.906, 15.247], [1.356, 8.232, 12.646], [6.234, 7.765, 14.92], [9.251, 4.763, 11.895], [3.469, 0.587, 13.346], [0.7, 6.385, 17.632], [4.374, 4.865, 12.022], [6.723, 0.135, 15.583], [7.194, 2.333, 16.813], [4.319, 7.948, 14.632], [7.897, 3.106, 13.084]]}, "run_times": ["melt and quench of 2 cells with the learned potential PET-MAD, 64 runs (162 atoms): 2,383 to 5,736 s each on 4 vCPUs (AMD EPYC, Intel Xeon).", "r²SCAN relaxation, 128 runs (162 atoms): 90 to 1,083 s each on 16 vCPUs (AMD EPYC, Intel Xeon).", "HSE06 single point, 4 runs (162 atoms): 473 to 665 s each on 16 vCPUs (AMD EPYC, Intel Xeon)."]}